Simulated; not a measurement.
{"formula": "Mg5Ag3In", "space_group": "P6_3/mcm", "property": "relaxed structure and formation energy", "method": {"name": "r²SCAN", "program": "dft", "known_error": "On alloys and other crystals with few anions or none in our tests, it missed measured formation enthalpies by 0.05 eV per atom and volumes by 1.5% on average. Its competing phases and elements may have used any of our builds. Put on one zero, their energies agreed within 0.13 meV per atom in nine of ten, but about one magnetic run in fifty ended in another state."}, "notes": ["A learned potential took the relaxation's first steps, and DFT finished it. No distortion of lower symmetry was looked for, except any that an order of spins or orbitals brings, so the crystal may be unstable against one.", "The hull is built from a list of measured and predicted phases of these elements, in the same method. Most of those were relaxed by a learned potential and then loosely by DFT, which in a few left the potential's cell as it was.", "In our tests the cohesive energies of 22 transition metals missed by 0.4 eV per atom on average, and a compound carries its elements' errors in proportion.", "The states at the Fermi level are averaged over about 0.1 eV.", "A label such as Mg1 counts that element's sites, in the structure's order.", "The formation energy is relative to hcp Mg, fcc Ag and tetragonal In.", "Our list of phases has no other structure of this formula, so none was compared."], "structure": {"cell": {"a": 8.308, "c": 5.919}, "sites": [["Mg", "4d", "1/3", "2/3", 0], ["Mg", "6g", 0.3287, 0, 0.25], ["Ag", "6g", 0.6556, 0, 0.25], ["In", "2b", 0, 0, 0]], "relaxed_in": "r²SCAN", "before_relaxation": {"source": "a calculated one from the Alexandria database", "space_group": "P6_3/mcm", "cell": {"a": 8.35, "c": 6.024}, "sites": [["Mg", "4d", "1/3", "2/3", 0], ["Mg", "6g", 0.3257, 0, 0.25], ["Ag", "6g", 0.6529, 0, 0.25], ["In", "2b", 0, 0, 0]]}}, "values": {"formation_energy_eV_per_atom": -0.12, "energy_above_hull_meV_per_atom": 64, "cohesive_energy_eV_per_atom": 2.29, "band_gap_eV": 0.0, "states_at_fermi_level_per_eV_per_atom": 0.27, "unenhanced_sommerfeld_coefficient_mJ_per_K2_per_mol_of_atoms": 0.63, "density_g_per_cm3": 5.26, "volume_Å3_per_atom": 19.66, "magnetic_order": "none", "dimensions_of_bonding": 3, "is_polar": false, "nearest_neighbours_Å": {"Mg–Ag": 2.72, "In–In": 2.96, "Mg–Mg": 2.96}, "neighbours": {"Mg1": "8 Mg (2 at 2.96 and 6 at 3.16 Å) and 6 Ag at 3.10 Å", "Mg2": "5 Ag (1 at 2.72, 2 at 2.80 and 2 at 2.96 Å), 2 In at 3.11 Å and 4 Mg at 3.16 Å", "Ag": "9 Mg at 2.72 to 3.10 Å and 2 In at 3.22 Å", "In": "2 In at 2.96 Å, 6 Mg at 3.11 Å and 6 Ag at 3.22 Å"}, "shortest_distances_of_other_pairs_Å": {"Ag–Ag": 3.93}, "lowest_mixture_of_other_formulas": [{"formula": "MgAg", "space_group": "Pm-3m", "share_of_atoms": 0.667, "formation_energy_eV_per_atom": -0.211, "structure_is_from": "the Materials Project"}, {"formula": "Mg2In", "space_group": "P-62m", "share_of_atoms": 0.333, "formation_energy_eV_per_atom": -0.13, "structure_is_from": "the Materials Project"}], "energy_above_that_mixture_meV_per_atom": 64}, "notes_on_the_results": {"notes": ["No lower state came from starting with parallel spins."]}, "run_times": {"relaxation_and_ground_state": ["The learned potential PET-MAD, first guess at the structure, which DFT may not use (18 atoms): 7 s on 4 vCPUs (AMD EPYC).", "r²SCAN single point, 3 runs (18 atoms): from 18 s (150 k-points, light settings) to 47 s (324 k-points) on 4 vCPUs (Intel Xeon), summing to 90 s.", "r²SCAN single point, 2 runs (18 atoms, 150 k-points, spin-polarised, light settings): 9 to 12 s each on 16 vCPUs (Intel Xeon).", "r²SCAN relaxation, 2 runs (18 atoms, 4 steps): 11 s (175 k-points) and 18 s (324 k-points) on 16 vCPUs (Intel Xeon).", "r²SCAN single point with band energies (18 atoms, 175 k-points, bands at 78 k-points): 12 s on 16 vCPUs (Intel Xeon).", "Together these used 23 vCPU-minutes."]}}